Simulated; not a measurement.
{"film": "amorphous Ga–Zn oxide (Ga:Zn = 1:1)", "defect": "an oxygen vacancy", "method": "Plane-wave PAW DFT in VASP 6.6.1, with the potentials In_d, Ga_d_GW, Zn, O and H, at 450 eV, in a periodic amorphous cell of about 72 metal atoms, made self-consistent at the one k-point (¼, ¼, ¼). Each run begins with a rough one in PBEsol, which in a charged cell gives a BRMIX warning, as it starts from neutral atoms. Every run is a single point at a structure that r²SCAN relaxed in our DFT code, in a cell that a learned potential had quenched. A defect's structure is a minimum from a search about one site. It needn't be the lowest there, nor its charge the stable one. The cell has one defect for about 100 O, and a uniform background cancels any charge. Its O are matched to the perfect film's by the least movement, which also names any vacant site, and a distance from the defect is from the nearest of that site and its H. r²SCAN and LAK are meta-GGAs, and HSE06 is a screened hybrid. A shift is a core electron's binding energy, as XPS sees it, less its element's mean in the perfect cell. An initial-state shift has no hole, and is that of the depth of r²SCAN's 1s level, for the metals too. A shift with the hole comes from the cost in total energy of taking an electron from one atom's O 1s, In 3d, Ga 2p or Zn 2p shell and out of the cell, while the valence electrons relax, without spin, and the atoms and the other core electrons are held. That cost less the 1s level's depth is set against its mean over eight O, or two atoms of that metal, drawn at random from the perfect cell, and the difference is added to the initial-state shift. A defect's cell is aligned with the perfect one on the levels of the half of the atoms that lie furthest from the defect. The atoms described are any hydroxyl's O, the nearest metal to any H on metal and, where electrons are trapped, the nearby metal or pair of metals whose spheres gain most s electrons in r²SCAN. Beside an H, those must also match the metals that hold the electrons in our DFT code. If that leaves no O or no metal, the most changed one is added, which is that within 4 Å whose 1s level the defect moves most, up or down. In, Ga and Zn count as bonded to O within 2.65, 2.35 and 2.5 Å, and to H within 2.45, 2.2 and 2.25, and H to O within 1.3.", "film's_making": "The film is modelled by 8 cubic, periodic and stoichiometric cells of 162 atoms, with no surface and no hydrogen of their own. A learned potential cooled each from a melt, at 10 K/ps from 1,900 to 700 K, at no pressure. r²SCAN relaxed the cells to zero pressure, though a cube keeps a shear stress of about 1 GPa, and aged them: it put a vacancy (neutral, and +2) or a proton at each O, or a hydride beside each metal atom, relaxed, undid that and relaxed again, and kept any form that was over 0.04 eV lower with no O–O or metal–metal bond. A wider search can still find lower ones. A sputtered or ALD film isn't made so, and its structure may differ.", "known_errors": "An initial-state shift can have the wrong sign beside a defect: in our first 450 or so defects, r²SCAN's hole added 0.4 to 1.0 eV at a hydroxyl, and took 0.3 to 1.0 eV from a metal with trapped electrons, 0.2 ± 0.1 from a hydride's metal and 0.1 ± 0.2 from an O beside a vacancy. Beside a charged defect that was alone, with no free carriers, the shifts would be roughly 0.2 eV higher for each positive charge and lower for each negative one, which can be 100% of them, and that isn't added. The few drawn atoms leave the zero of the shifts with a hole unsure by about 0.04 eV, or 8% of a shift of 0.5 eV. In five defects' cells, a cutoff of 600 eV or four k-points moved r²SCAN's shifts by at most 0.01 eV, or 2% of their mean size. Between gases, such shifts were within about 5% of those of PySCF with all electrons, though each metal had only two or three gases. No larger cell was tried, and no second code has repeated a film.", "lab_check": "Against hydroxyls' measured O 1s shifts in eight crystalline hydroxides and oxyhydroxides, r²SCAN's were 14% (0.16 eV) off on average, mostly too small, which passes our bar of 25%. LAK's and HSE06's were 12% off. In amorphous InGaZnO₄, ZnGa₂O₄ and ZnAl₂O₄, seven separations of O 1s from a metal's line, less the same in that metal's own oxide, were 92% (0.23 eV) off in r²SCAN, which misses that bar, though the sources themselves scatter by 0.1 to 0.3 eV. The shifts of metal–metal bonds in GaSe and InSe had the right sign and were 33% too small, but are too few for a test. No shift at a vacancy or a hydride was checked.", "series": "XPS shifts: oxygen vacancies in amorphous Ga–Zn oxide (Ga:Zn = 1:1)", "cell": {"name": "cell 3, site 78", "atoms_with_no_defect": "Ga36 Zn36 O90", "side_Å": 12.71, "film's_density_g/cm³": 5.17}, "charge": "+2", "metals_about_the_vacant_site_in_the_perfect_film": "Ga2Zn", "atoms_within_4_Å_of_the_defect_or_described_below,_by_their_numbers_in_this_cell,_xyz_in_Å": "the vacant site: 0.00 0.00 0.00; O 96: 1.85 0.42 -0.15; Ga 27: 0.63 1.75 -0.58; Zn 41: 1.48 -1.37 0.29; O 126: -0.07 0.93 -2.15; O 111: -0.81 2.56 0.14; Ga 31: -1.64 -0.02 -2.16; O 125: -2.86 0.09 -0.73; O 137: 0.60 -3.03 -0.20; O 158: -1.99 -2.35 0.72; O 72: -1.30 -1.81 -2.25; Ga 5: -1.20 -2.97 -0.80; O 92: 1.46 -2.04 2.15; Zn 57: 2.84 -0.02 -1.86; Zn 52: -0.56 2.89 2.12; Ga 23: -3.40 -1.21 0.56; O 85: 1.81 2.85 -1.47; O 116: 2.82 -1.98 -1.35; O 93: 1.33 2.63 2.34; Zn 38: 0.35 -1.39 3.72", "atoms": [{"line": "O 1s of atom 93", "is": "the most changed O within 4 Å", "neighbours_(and_how_many_O_each_metal_has)": "Ga at 1.84 Å (4 O), Ga at 1.85 Å (4 O), Zn at 1.93 Å (4 O)", "from_the_defect_Å": 3.76, "in_the_perfect_film": "Ga at 1.92 Å (4 O), Ga at 1.93 Å (4 O), Zn at 2.08 Å (4 O), Ga at 2.18 Å (5 O)", "moved_from_there_Å": 0.33, "initial-state_shift_in_r²SCAN_eV": 0.16, "of_which_the_change_from_the_perfect_film_eV": -0.9, "shift_with_the_hole_eV": {"r²SCAN": 0.22, "LAK": 0.23, "HSE06": 0.23}}, {"line": "Ga 2p of atom 31", "is": "the most changed metal within 4 Å", "neighbours": "O at 1.83, 1.84, 1.88 and 1.95 Å; nearest metal Zn at 3.08 Å", "from_the_defect_Å": 2.71, "in_the_perfect_film": "O at 1.81, 1.82, 1.85 and 1.90 Å; nearest metal Ga at 3.02 Å", "moved_from_there_Å": 0.9, "initial-state_shift_in_r²SCAN_eV": 0.7, "of_which_the_change_from_the_perfect_film_eV": 0.99, "shift_with_the_hole_eV": {"r²SCAN": 0.73, "LAK": 0.71, "HSE06": 0.79}}], "other_atoms_within_4_Å": {"columns": "the atom (and its neighbours), its distance from the defect in Å, its initial-state shift in r²SCAN, and the change in that from the perfect film, in eV", "rows": ["O 96 (GaZn2, was Ga2Zn2) 1.90 0.34 0.34", "Ga 27 (4 O, was 5 O) 1.95 -0.02 -0.18", "Zn 41 (4 O, was 5 O) 2.04 0.54 0.73", "O 126 (Ga2Zn, was GaZn2) 2.34 0.31 0.71", "O 111 (Ga2Zn) 2.69 -0.04 0.43", "O 125 (Ga3) 2.95 0.89 0.26", "O 137 (Ga2Zn2) 3.09 0.12 0.13", "O 158 (Ga2Zn) 3.17 0.28 0.09", "O 72 (Ga2Zn) 3.17 0.30 0.44", "Ga 5 (4 O) 3.30 -0.02 0.19", "O 92 (GaZn3) 3.30 0.19 0.08", "Zn 57 (4 O) 3.40 0.64 0.03", "Zn 52 (4 O) 3.63 -0.27 -0.38", "Ga 23 (4 O) 3.65 0.26 0.06", "O 85 (Ga2Zn) 3.68 -0.22 -0.29", "O 116 (GaZn3) 3.71 0.21 -0.04", "Zn 38 (4 O) 3.99 -0.58 0.03"]}, "initial-state_shifts_in_r²SCAN_of_the_cell's_89_O": {"mean_change_from_the_perfect_film_of_the_11_within_4_Å_eV": 0.11, "greatest_eV": {"here": 1.17, "at_the_same_sites_in_the_perfect_film": 1.06}, "number_over_+0.8_eV": {"here": 9, "at_the_same_sites_in_the_perfect_film": 5}}, "rough_addition_to_the_shifts_beside_the_defect_if_it_were_alone,_with_no_background_or_free_carriers,_as_a_point_charge_in_the_film's_calculated_static_permittivity_eV": 0.49, "mean_seconds_for_one_hole_on_16_vCPUs,_with_the_last_two_starting_from_r²SCAN's_orbitals": {"the start in PBEsol": 214, "r²SCAN": 274, "LAK": 270, "HSE06": 2429}, "run_times": ["r²SCAN ground state, with core levels and field gradients, in VASP, 2 runs (161 to 162 atoms): 382 to 385 s each on 16 vCPUs (Intel Xeon).", "single points with a core hole in r²SCAN, then LAK, then HSE06, in VASP, 2 runs (161 atoms): 3,014 to 3,362 s each on 16 vCPUs (AMD EPYC, Intel Xeon).", "LAK ground state, with core levels and field gradients, in VASP (161 atoms): 519 s on 16 vCPUs (Intel Xeon).", "HSE06 ground state, with core levels and field gradients, in VASP (161 atoms): 3,450 s on 16 vCPUs (AMD EPYC)."]}